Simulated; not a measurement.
{"formula": "CaMoSiO5", "space_group": "C2/c", "property": "surface energy and band edges", "of": {"face": "(1 0 0)", "termination": "O, with O at 0.42 Å and CaMoSiO at 1.09 Å beneath it as cut"}, "method": {"name": "r²SCAN+U (U = 2.7 eV on Mo) on a slab, with HSE06 for the band edges that are marked so", "program": "dft", "known_error": "Magnets with a gap are untested, and on ten faces of other crystals ionisation energies were on average 0.8 eV too low in r²SCAN and 0.4 eV off in HSE06, and up to 1.7 and 1.1 too low. No slab in those tests had a U."}, "notes": ["The slab was started in the crystal's magnetic order, and no other was tried at the face.", "The moments are sizes, for each element's outermost atoms, however deep those lie. Each is within a sphere whose radius is about 0.4 of its atom's shortest bond, so a change in that bond at the face changes the value by that alone.", "The cut breaks 6.3 Ca–O (2.43 Å) and 6.3 Mo–O (2.05 Å) bonds per nm², for the two new faces together.", "In the slab's middle, the orbitals that have a U started from the crystal's own filling. Near its faces they went on from a thinner slab's, which had started from that too. The free atoms were slightly shaken. The outer ions' other fillings weren't searched, and one may lie lower.", "The slab is bare and stoichiometric. A learned potential (PET-OMat) chose its cut and starting positions, from which r²SCAN+U relaxed it, with its middle held. A reconstruction may have been missed.", "The remaining notes are on the crystal's structure and ground state.", "The gap in r²SCAN+U may be too narrow, but a U on Mo or W can also open a gap in a crystal that is really a metal.", "r²SCAN+U can choose the wrong magnetic order, or give one to a crystal that really has none."], "caution": "Some of these results are doubtful; see the notes after them.", "values": {"surface_energy_J_per_m2": 1.02, "ionisation_energy_eV": 5.3, "electron_affinity_eV": 4.37, "ionisation_energy_hse06_eV": 5.16, "electron_affinity_hse06_eV": 3.98, "gap_at_face_eV": 0.92, "tensile_surface_stress_averaged_over_directions_N_per_m": 2.5, "outer_atoms_move_out_from_slab_middle_A": {"O": -0.16}, "moment_within_spheres_of_topmost_atoms_μB": {"Mo": 1.07}, "their_moment_within_spheres_in_the_crystal_μB": {"Mo": 1.08}}, "structure": {"cell": {"a": 6.664, "b": 8.866, "c": 7.207, "beta": 114.07}, "sites": [["Ca", "4e", 0, 0.3335, 0.25], ["Mo", "4a", 0, 0, 0], ["Si", "4e", 0, 0.681, 0.25], ["O", "4e", 0, 0.0755, 0.25], ["O", "8f", 0.109, 0.2167, 0.6261], ["O", "8f", 0.1786, 0.4346, 0.9099]], "relaxed_in": "r²SCAN+U (U = 2.7 eV on Mo)", "starting_structure": "a calculated one from the Alexandria database", "slab": {"atoms": 96, "thickness_A": 18.3, "surface_cell": {"a": 7.21, "b": 8.87, "gamma": 90.0}}}, "ground_state": {"method": "r²SCAN+U", "program": "dft", "energy_above_hull_meV_per_atom": 18, "magnetic_order": "antiferromagnetic"}, "notes_on_the_results": {"notes": ["In HSE06 the crystal and the slab may have their open shells in different states, so its band edges are less sure."]}, "run_times": {"this_property": ["The learned potential PET-OMat, first guess at the structure, which DFT may not use (32 atoms): 9 s on 4 vCPUs (AMD EPYC).", "The learned potential PET-OMat, screening and relaxations of candidate slabs, 4 runs: from 3.8 min (at most 96 atoms, 1 face) to 9.7 min (at most 200 atoms, 4 faces) on 16 vCPUs (AMD EPYC), summing to 27 min.", "r²SCAN+U relaxation in a fixed cell, 8 runs (spin-polarised): from 2.9 min (32 atoms, 84 k-points, 7 steps) to 22 min (96 atoms, 6 k-points, cell with vacuum, 22 steps) on 16 vCPUs (Intel Xeon), summing to 82 min.", "r²SCAN+U single point, 10 runs (spin-polarised): from 28 s (32 atoms, 84 k-points) to 7.4 min (96 atoms, 12 k-points, cell with vacuum) on 16 vCPUs (Intel Xeon), summing to 32 min.", "r²SCAN+U single point with band energies, 4 runs (spin-polarised): from 19 s (32 atoms, 24 k-points, bands at 1 k-point) to 21 min (128 atoms, 12 k-points, bands at 17 k-points, cell with vacuum) on 16 vCPUs (Intel Xeon), summing to 30 min.", "HSE06 single point with band energies, 2 runs (32 atoms, 24 k-points, bands at 5 k-points, spin-polarised): 81 s to 1.9 min each on 16 vCPUs (Intel Xeon).", "PBEsol+U single point, 2 runs (32 atoms, 8 k-points, spin-polarised): 16 to 17 s each on 4 vCPUs (AMD EPYC).", "PBEsol+U search for the lowest filling of the orbitals (32 atoms, 8 k-points, spin-polarised, light settings): 1.8 min on 4 vCPUs (AMD EPYC).", "HSE06 single point (64 atoms, 6 k-points, spin-polarised, cell with vacuum): 2.3 h on 16 vCPUs (Intel Xeon).", "HSE06 single point, unfinished (96 atoms, 6 k-points, spin-polarised, cell with vacuum): 5.0 h on 32 vCPUs (Intel Xeon).", "Together these used 243 vCPU-hours.", "These runs were for 3 cuts of its faces together."]}}